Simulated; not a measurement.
{"formula": "Y4RhTeSe2", "space_group": "P2/m", "property": "Bader charges", "method": {"name": "r²SCAN+rVV10, with Bader's analysis of the density", "program": "our DFT code", "known_error": "In our tests on over 100 crystals, our DFT code's and VASP's mean charges of an element differed by 0.01 e in the median, and by about 0.3 e at most, in perchlorates, where our DFT code's match a calculation with all the electrons."}, "notes": ["Sites are numbered by element in the order of the structure's list, and are given only where an element's atoms differ by 0.05 e or more.", "A Bader charge is not an oxidation state: in a salt it's usually smaller, and in an alloy it also counts how the atoms share the space.", "Our own script averages the atoms' charges, and gives any maximum of the density on a bond between two like atoms of a non-metal or metalloid to those atoms.", "Electrons between the atoms, as in an electride, count as an atom's unless the density has a maximum there.", "The values leave out spin–orbit coupling."], "values": {"mean_charges_e": {"Y": 1.71, "Rh": -2.31, "Te": -1.47, "Se": -1.53}, "charges_of_unlike_sites_e": {"Se1": -1.6, "Se2": -1.46}, "mean_basin_volumes_Å3": {"Y": 16.2, "Rh": 33.9, "Te": 37.8, "Se": 33.1}}, "structure": {"cell": {"a": 7.233, "b": 4.069, "c": 7.276, "beta": 108.86}, "sites": [["Y", "2m", 0.2539, 0, 0.7745], ["Y", "2n", 0.2308, 0.5, 0.218], ["Rh", "1a", 0, 0, 0], ["Te", "1f", 0, 0.5, 0.5], ["Se", "1e", 0.5, 0.5, 0], ["Se", "1g", 0.5, 0, 0.5]], "relaxed_in": "r²SCAN+rVV10", "starting_structure": "a calculated one from the Alexandria database"}, "ground_state": {"method": "r²SCAN+rVV10", "program": "our DFT code", "energy_above_hull_meV_per_atom": 83, "magnetic_order": "none"}, "run_times": {"this_property": ["Our DFT code, r²SCAN+rVV10 single point with Bader charges (8 atoms, 420 k-points): 17 s on 16 vCPUs (AMD EPYC)."]}}